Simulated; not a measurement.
{"formula": "PtSO4", "space_group": "Ibam", "property": "refractive index and optical absorption", "method": {"name": "r²SCAN+rVV10 by independent particles, moved to HSE06's gap, without excitons, local fields, phonons or spin–orbit coupling", "program": "dft", "known_error": "In our tests on 54 crystals with direct gaps over 1.2 eV, it missed the refractive index measured below the gap by 3% on average, while Abbe numbers were about a quarter too high, and absorption near the edge was often only half the measured."}, "notes": ["Local fields would lower the index and the absorption most for light polarised perpendicular to its layers. In our tests on four layered semiconductors, that index less the one within the layers was 0.2 to 0.6 too high, so a large birefringence may be half the real one, and a small one many times too small or of the wrong sign. If p, d or f levels of Pt form a band edge, spin–orbit coupling mixes them, which can brighten a weak or forbidden transition, though not one that parity forbids, and can shrink the spread between polarisations.", "If this gap lies between the filled and the empty d levels of Pt, excitations within that shell can absorb light far below it.", "The onsets share the error of HSE06's gap. We have no test on such crystals, and in our tests on nine compounds of Pd, Pt or Ir without moments, none an oxide, fluoride or chloride, HSE06 missed the measured gap by 0.3 eV on average, either way.", "Coordinates of k are in the reciprocal axes of the conventional cell.", "The remaining notes are on the crystal's structure and ground state.", "In our tests on compounds of Rh, Ir, Pd, Pt or Au with oxygen or a halogen, the gap in r²SCAN+rVV10 was typically 30 to 50% narrower than HSE06's, which may itself be too wide."], "caution": "The crystal's structure or ground state is in some doubt; see the notes after the results.", "structure": {"cell": {"a": 4.067, "b": 8.272, "c": 8.808}, "sites": [["Pt", "4c", 0, 0, 0], ["S", "4b", 0.5, 0, 0.25], ["O", "16k", 0.2057, 0.3904, 0.155]], "relaxed_in": "r²SCAN+rVV10", "starting_structure": "a calculated one from the Open Quantum Materials Database"}, "values": {"refractive_index_at_long_wavelengths": 1.93, "electronic_permittivity": 3.72, "refractive_index_at_589_nm": 1.96, "refractive_index_at_589_nm_by_polarisation": {"along a": 2.01, "along b": 1.84, "along c": 2.03}, "birefringence_at_long_wavelengths": 0.176, "birefringence_at_589_nm": 0.196, "abbe_number": 37, "onset_of_direct_absorption_at_1_per_μm_eV": 3.86, "onset_above_band_gap_eV": 0.76, "onset_of_direct_absorption_at_10_per_μm_eV": 6.06, "direct_absorption_at_589_nm_per_μm": 0, "efficiency_of_an_ideal_solar_cell_0.5_μm_thick_by_direct_absorption_percent": 0.2}, "ground_state": {"method": "r²SCAN+rVV10", "program": "dft", "energy_above_hull_meV_per_atom": 13, "magnetic_order": "none"}, "notes_on_the_results": {"notes": ["Every transition is moved up by 1.43 eV, which makes the least direct gap 3.17 eV, as in HSE06. The band gap in HSE06 is 3.11 eV, and without phonons nothing is absorbed between the two.", "The transition across r²SCAN+rVV10's least direct gap, at the zone-boundary point k = (0, 0, 1), is forbidden or nearly so: its Kane energy 2|p|²/m is under 0.01 eV. The first transition at that point whose mean Kane energy is 1 eV or more lies 2.95 eV higher.", "Direct absorption that is under 1 per μm, but can still matter in a thick piece, begins at the least direct gap of 3.17 eV.", "Some polarisation reaches 1 per μm at 3.83 eV, and at 4.83 eV all of them do, a spread of 1.00 eV. By axis, it is first reached at 3.83 eV along a, 4.83 eV along b and 3.88 eV along c.", "Up to 10 eV, the mean ε₂, smoothed by 0.1 eV, has peaks of 0.59 at 4.7 eV, 3.1 at 6.6 eV and 4.8 at 8.7 eV.", "Sunlight (AM1.5G) offers 1.3 mA/cm² above the band gap of 3.11 eV, of which a film 500 nm thick on a mirror, with no reflection at its front, absorbs 0.1 by direct transitions. With only the radiative loss of a perfect absorber with that gap, a film's efficiency would be 0.2%.", "The remaining notes are on the crystal's structure and ground state.", "The crystal lies 13 meV per atom above another structure of this formula, one from OQMD in space group P4_2/m."]}, "run_times": {"this_property": ["HSE06 single point with band energies (12 atoms, 81 k-points, bands at 7 k-points): 14 s on 16 vCPUs (AMD EPYC).", "r²SCAN+rVV10 single point with independent-particle optics (12 atoms, 144 k-points, 92 bands, k·p interpolation between the k-points): 50 s on 4 vCPUs (AMD EPYC).", "r²SCAN+rVV10 single point with independent-particle optics (12 atoms, 144 k-points, 1 k-point for the optics, 28 empty bands): 15 s on 4 vCPUs (AMD EPYC).", "Together these used 8.1 vCPU-minutes."]}}